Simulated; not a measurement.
{"formula": "Nb2TeSe3", "space_group": "P3m1", "property": "Bader charges", "method": {"name": "r²SCAN+rVV10, with Bader's analysis of the density", "program": "our DFT code", "known_error": "In our tests on over 100 crystals, our DFT code's and VASP's mean charges of an element differed by 0.01 e in the median, and by about 0.3 e at most, in perchlorates, where our DFT code's match a calculation with all the electrons."}, "notes": ["Sites are numbered by element in the order of the structure's list, and are given only where an element's atoms differ by 0.05 e or more.", "A Bader charge is not an oxidation state: in a salt it's usually smaller, and in an alloy it also counts how the atoms share the space.", "Our own script averages the atoms' charges, and gives any maximum of the density on a bond between two like atoms of a non-metal or metalloid to those atoms.", "Electrons between the atoms, as in an electride, count as an atom's unless the density has a maximum there.", "The values leave out spin–orbit coupling.", "The remaining notes are on the crystal's structure and ground state.", "r²SCAN+rVV10 can give a metal moments that are too large, or that the real one lacks, and can choose the wrong order."], "caution": "The crystal's structure or ground state is in some doubt; see the notes after the results.", "structure": {"cell": {"a": 3.53, "c": 13.151}, "sites": [["Nb", "1a", 0, 0, 0], ["Nb", "1a", 0, 0, 0.4751], ["Te", "1b", "1/3", "2/3", 0.6217], ["Se", "1b", "1/3", "2/3", 0.3538], ["Se", "1c", "2/3", "1/3", 0.1253], ["Se", "1c", "2/3", "1/3", 0.8745]], "relaxed_in": "r²SCAN+rVV10", "starting_structure": "a calculated one from the Open Quantum Materials Database"}, "values": {"mean_charges_e": {"Nb": 1.45, "Te": -0.53, "Se": -0.79}, "charges_of_unlike_sites_e": {"Nb1": 1.54, "Nb2": 1.35}, "mean_basin_volumes_Å3": {"Nb": 14.4, "Te": 31.6, "Se": 27.1}}, "ground_state": {"method": "r²SCAN+rVV10", "program": "our DFT code", "energy_above_hull_meV_per_atom": 21, "magnetic_order": "ferromagnetic", "kind_of_order_is_decided_in_this_method": false}, "notes_on_the_results": {"notes": ["The remaining notes are on the crystal's structure and ground state.", "The magnetic order is undecided, since the lowest states are too close to rank with confidence."]}, "run_times": {"this_property": ["Our DFT code, r²SCAN+rVV10 single point with Bader charges (6 atoms, 784 k-points, spin-polarised): 43 s on 16 vCPUs (AMD EPYC)."]}}